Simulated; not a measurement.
{"formula": "KCuAsO4", "space_group": "I-4", "property": "relaxed structure and formation energy", "method": {"name": "r²SCAN+U (U = 3 eV on Cu)", "program": "dft", "known_error": "On oxides, oxysalts and halides of mono- and divalent Cu in our tests, each left out of the fit of its elements' energies, it missed measured formation enthalpies by 0.02 eV per atom on average. Its competing phases and elements may have used any of our builds. Put on one zero, their energies agreed within 0.13 meV per atom in nine of ten, but about one magnetic run in fifty ended in another state."}, "notes": ["A learned potential took the relaxation's first steps, and DFT finished it. No distortion of lower symmetry was looked for, except any that an order of spins or orbitals brings, so the crystal may be unstable against one.", "The hull is built from a list of measured and predicted phases of these elements, in the same method. Most of those were relaxed by a learned potential and then loosely by DFT, which in a few left the potential's cell as it was.", "The energies of the metals with a U, and of O₂, F₂ and Cl₂, each have a shift that is fitted to measured formation enthalpies.", "The formation energy is relative to bcc K, Cu's fitted energy, black As (not its usual form) and O₂'s fitted energy.", "In our tests on ten oxides and oxychlorides of divalent Cu, the gap in r²SCAN with a U missed measured ones by 0.4 eV on average, and was from 1.0 too narrow to 0.4 too wide.", "r²SCAN+U can choose the wrong magnetic order, or give one to a crystal that really has none."], "caution": "Some of these results are doubtful; see the notes after them.", "structure": {"cell": {"a": 5.808, "c": 6.652}, "sites": [["K", "2a", 0, 0, 0], ["Cu", "2b", 0, 0, 0.5], ["As", "2c", 0, 0.5, 0.25], ["O", "8g", 0.1182, 0.2852, 0.388]], "relaxed_in": "r²SCAN+U (U = 3 eV on Cu)", "before_relaxation": {"source": "a calculated one from the Alexandria database", "space_group": "I-4", "cell": {"a": 5.885, "c": 6.799}, "sites": [["K", "2a", 0, 0, 0], ["Cu", "2b", 0, 0, 0.5], ["As", "2c", 0, 0.5, 0.25], ["O", "8g", 0.12, 0.2826, 0.3867]]}}, "values": {"formation_energy_eV_per_atom": -1.445, "energy_above_hull_meV_per_atom": 73, "band_gap_eV": 2.14, "gap_is_direct": true, "least_direct_gap_eV": 2.14, "density_g_per_cm3": 3.58, "volume_Å3_per_atom": 16.03, "magnetic_order": "ferromagnetic", "kind_of_order_is_decided_in_this_method": true, "net_moment_μB_per_formula_unit": 1.0, "dimensions_of_bonding": 3, "is_polar": false, "nearest_neighbours_Å": {"As–O": 1.69, "Cu–O": 1.94, "K–O": 2.65}, "neighbours": {"K": "8 O (4 at 2.65 and 4 at 3.14 Å)", "Cu": "4 O at 1.94 Å [CuO₄, with angles of 98 and 135°]", "As": "4 O at 1.69 Å [AsO₄ tetrahedron, angles 107 to 114°]", "O": "1 As at 1.69 Å, 1 Cu at 1.94 Å (As–O–Cu 134°) and 2 K at 2.65 and 3.14 Å"}, "shortest_distances_of_other_pairs_Å": {"K–Cu": 3.33, "K–As": 3.35}, "lowest_mixture_of_other_formulas": [{"formula": "KCu4(AsO4)3", "space_group": "C2/c", "share_of_atoms": 0.476, "formation_energy_eV_per_atom": -1.303, "structure_is_from": "the Materials Project"}, {"formula": "K5As3O10", "space_group": "P2_12_12_1", "share_of_atoms": 0.429, "formation_energy_eV_per_atom": -1.878, "structure_is_from": "the Materials Project"}, {"formula": "CuO", "space_group": "C2/c", "share_of_atoms": 0.095, "formation_energy_eV_per_atom": -0.813, "structure_is_from": "the Materials Project"}], "energy_above_that_mixture_meV_per_atom": 58}, "notes_on_the_results": {"notes": ["Through its 4 O, Cu shares corners with 4 As. Through its 4 O, As shares corners with 4 Cu. That count leaves out K.", "The crystal lies 73 meV per atom above another structure of this formula, one from our own calculations in space group P-1. That structure has a formation energy of −1.518 eV per atom and 15.2 Å³ per atom, and is listed with 14 atoms in its primitive cell. On its own mesh of k-points, that structure's gap is 2.6 eV in r²SCAN+U (a full calculation may find another magnetic order, and a gap that differs by about 1 eV).", "Occupations of the d shells' natural orbitals, out of 1 for each spin, with U = 3 eV on Cu: Cu, majority 0.99 × 5 and minority 0.99 × 4, 0.28.", "The electrons with a U may settle in several states, and this is the lowest that a search found in this cell.", "The band gap is direct, at the zone-boundary point k = (0, 0, 1). Both edges of the gap belong to the minority spin. Here k is in the reciprocal axes of the conventional cell."]}, "run_times": {"relaxation_and_ground_state": ["The learned potential PET-MAD, first guess at the structure, which DFT may not use (7 atoms): 10 s on 4 vCPUs (Intel Xeon).", "r²SCAN+U single point, 13 runs: from 7 s (7 atoms, 96 k-points, light settings) to 42 s (7 atoms, 8×8×8 k-mesh, spin-polarised) on 4 vCPUs (Intel Xeon), summing to 3.5 min.", "r²SCAN+U single point, 4 runs (spin-polarised): from 10 s (14 atoms, 64 k-points, light settings) to 23 s (28 atoms, 128 k-points) on 16 vCPUs, summing to 69 s.", "r²SCAN+U search for the lowest filling of the orbitals, 2 runs (7 atoms, 3×3×3 k-mesh, spin-polarised, light settings): 9 to 10 s each on 4 vCPUs (Intel Xeon).", "r²SCAN+U relaxation (7 atoms, 96 k-points, spin-polarised, 6 steps): 26 s on 4 vCPUs (Intel Xeon).", "r²SCAN+U single point with band energies (7 atoms, 8×8×8 k-mesh, bands at 90 k-points, spin-polarised): 14 s on 16 vCPUs (Intel Xeon).", "r²SCAN+U single point with band energies (7 atoms, 8×8×8 k-mesh, bands at 13 k-points, spin-polarised): 26 s on 4 vCPUs (Intel Xeon).", "Together these used 41 vCPU-minutes."]}}